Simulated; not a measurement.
{"formula": "(NH4)3Fe(PO3F)2F2", "space_group": "P2_1/m", "property": "relaxed structure and formation energy", "method": {"name": "r²SCAN+U+rVV10 (U = 2.5 eV on Fe)", "program": "dft", "known_error": "On molecular and organic crystals with hydrogen in our tests, none with a Hubbard U, it put 14 formation energies 0.1 eV per atom below their measured enthalpies, and made volumes 5% too small, on average. Its competing phases and elements may have used any of our builds. Put on one zero, their energies agreed within 0.13 meV per atom in nine of ten, but about one magnetic run in fifty ended in another state."}, "notes": ["A learned potential took the relaxation's first steps, and DFT finished it. No distortion of lower symmetry was looked for, except any that an order of spins or orbitals brings, so the crystal may be unstable against one.", "The hull is built from a list of measured and predicted phases of these elements, in the same method. Most of those were relaxed by a learned potential and then loosely by DFT, which in a few left the potential's cell as it was.", "The energies of the metals with a U, and of O₂, F₂ and Cl₂, each have a shift that is fitted to measured formation enthalpies.", "In our tests on fluorides of Cr and Co, the method favoured the metal's higher valence by about 0.2 eV per metal atom, which bears on the energy above the hull.", "The formation energy leaves out zero-point energy, which matters with so much hydrogen, and in our tests those of compounds rich in N–H bonds lay 0.06 to 0.19 eV per atom below their measured enthalpies.", "A label such as N1 counts that element's sites, in the structure's order.", "Our list of phases has no other structure of this formula, so none was compared.", "Its gap is called direct or indirect in the zone of the magnetic cell, which is twice as large as the crystal's primitive cell and folds its bands.", "In our tests on oxides, the gap in r²SCAN with a U missed measured ones by 0.5 eV on average, and was about as often too wide as too narrow.", "r²SCAN+U+rVV10 can choose the wrong magnetic order, or give one to a crystal that really has none."], "caution": "Some of these results are doubtful; see the notes after them.", "structure": {"cell": {"a": 7.945, "b": 5.239, "c": 12.054, "beta": 104.55}, "sites": [["N", "2e", 0.1409, 0.25, 0.4289], ["N", "2e", 0.3746, 0.25, 0.0767], ["N", "2e", 0.7685, 0.25, 0.7568], ["H", "2e", 0.2307, 0.25, 0.3788], ["H", "2e", 0.2656, 0.25, 0.1093], ["H", "2e", 0.3358, 0.25, 0.9889], ["H", "2e", 0.6542, 0.25, 0.7832], ["H", "2e", 0.7402, 0.25, 0.6699], ["H", "2e", 1.0169, 0.25, 0.3791], ["H", "4f", 0.1619, 0.0947, 0.4823], ["H", "4f", 0.1612, 0.5876, 0.214], ["H", "4f", 0.446, 0.0887, 0.1058], ["Fe", "2e", 0.2452, 0.25, 0.7399], ["P", "2e", 0.5968, 0.25, 0.3773], ["P", "2e", 0.8835, 0.25, 0.1232], ["O", "2e", 0.0775, 0.25, 0.1693], ["O", "2e", 0.4092, 0.25, 0.3165], ["O", "4f", 0.2069, 0.5095, 0.8532], ["O", "4f", 0.2996, 0.5123, 0.6342], ["F", "2e", 0.0144, 0.25, 0.6458], ["F", "2e", 0.4864, 0.25, 0.8395], ["F", "2e", 0.6051, 0.25, 0.5114], ["F", "2e", 0.8491, 0.25, -0.0122]], "relaxed_in": "r²SCAN+U+rVV10 (U = 2.5 eV on Fe)", "before_relaxation": {"source": "a calculated one from the Materials Cloud three-dimensional crystals database, as copied in the data set Massive Atomic Diversity", "space_group": "P2_1/m", "cell": {"a": 7.861, "b": 5.254, "c": 12.57, "beta": 105.01}, "sites": [["N", "2e", 0.096, 0.25, 0.4264], ["N", "2e", 0.3543, 0.25, 0.0809], ["N", "2e", 0.7445, 0.25, 0.7442], ["H", "2e", 0.0805, 0.25, 0.3404], ["H", "2e", 0.2545, 0.25, 0.1221], ["H", "2e", 0.2963, 0.25, 0.9965], ["H", "2e", 0.6525, 0.25, 0.7929], ["H", "2e", 0.6754, 0.25, 0.6626], ["H", "2e", 0.9765, 0.25, 0.4455], ["H", "4f", 0.1685, 0.0914, 0.4586], ["H", "4f", 0.1771, 0.5874, 0.2396], ["H", "4f", 0.4295, 0.0842, 0.1009], ["Fe", "2e", 0.2727, 0.25, 0.7627], ["P", "2e", 0.5868, 0.25, 0.3712], ["P", "2e", 0.8879, 0.25, 0.1269], ["O", "2e", 0.0777, 0.25, 0.1999], ["O", "2e", 0.4125, 0.25, 0.3973], ["O", "4f", 0.2139, 0.5066, 0.8668], ["O", "4f", 0.3643, 0.5091, 0.6812], ["F", "2e", 0.0471, 0.25, 0.6634], ["F", "2e", 0.5188, 0.25, 0.8709], ["F", "2e", 0.7397, 0.25, 0.491], ["F", "2e", 0.9085, 0.25, 0.0035]]}}, "values": {"formation_energy_eV_per_atom": -1.471, "energy_above_hull_meV_per_atom": 0, "band_gap_eV": 3.03, "gap_is_direct": true, "least_direct_gap_eV": 3.03, "density_g_per_cm3": 2.35, "volume_Å3_per_atom": 8.67, "magnetic_order": "antiferromagnetic", "kind_of_order_is_decided_in_this_method": true, "net_moment_μB_per_formula_unit": 0.0, "dimensions_of_bonding": 1, "is_polar": false, "nearest_neighbours_Å": {"N–H": 1.02, "P–O": 1.49, "P–F": 1.59, "H–F": 1.64, "Fe–F": 1.9}, "neighbours": {"N1, N2 and N3": "4 H at 1.02 to 1.04 Å", "H1, H2, H7 and H8": "1 N at 1.02 to 1.04 Å, facing 1 O at 1.76 to 1.96 Å (N–H···O 141 to 179°)", "H3": "1 N at 1.02 Å, facing 2 O at 2.18 Å (N–H···O 138°)", "H4": "1 N at 1.04 Å, facing 1 F at 1.64 Å (N–H···F 174°)", "H5 and H9": "1 N at 1.02 to 1.03 Å, facing 1 F at 1.92 to 1.94 Å (N–H···F 160 to 163°)", "H6": "1 N at 1.02 Å, facing 2 O at 2.77 Å (N–H···O 140°, beyond van der Waals contact)", "Fe": "2 F at 1.90 and 1.99 Å and 4 O (2 at 1.99 and 2 at 2.00 Å) [FeF₂O₄ octahedron, angles 83 to 97°]", "P1 and P2": "3 O at 1.49 to 1.52 Å and 1 F at 1.59 to 1.60 Å", "O1 and O2": "1 P at 1.49 to 1.50 Å", "O3 and O4": "1 P at 1.51 to 1.52 Å and 1 Fe at 1.99 to 2.00 Å (P–O–Fe 146 to 149°)", "F1": "1 Fe at 1.90 Å", "F2": "1 H at 1.64 Å (bonded to another atom) and 1 Fe at 1.99 Å", "F3 and F4": "1 P at 1.59 to 1.60 Å"}, "lowest_mixture_of_other_formulas": [{"formula": "NH4Fe(PO4)F", "space_group": "Pna2_1", "share_of_atoms": 0.343, "formation_energy_eV_per_atom": -1.608}, {"formula": "NH4PO2F2", "space_group": "Pnma", "share_of_atoms": 0.286, "formation_energy_eV_per_atom": -1.6, "structure_is_from": "the Materials Project"}, {"formula": "(NH4)2PO3F", "space_group": "P2_1/c", "share_of_atoms": 0.214, "formation_energy_eV_per_atom": -1.204}, {"formula": "(NH4)3FeF6", "space_group": "P2_12_12_1", "share_of_atoms": 0.157, "formation_energy_eV_per_atom": -1.282}], "energy_above_that_mixture_meV_per_atom": -3}, "notes_on_the_results": {"notes": ["The crystal's relaxation moved far from the starting structure.", "Through its 4 O and 2 F, Fe shares corners with 4 P. Through its 3 O and 1 F, each P shares corners with 2 Fe. That count leaves out N.", "The strongest bonds, judged by their lengths, form chains and separate NH₄ groups, and the shortest contact between those is H–F at 1.64 Å. Between atoms other than H it is N–F at 2.63 Å.", "The formation energy is relative to N₂ molecules, H₂ molecules, Fe's fitted energy, black P (measured enthalpies usually start from red P or else from white P, which lies higher), O₂'s fitted energy and F₂'s fitted energy.", "Occupations of the d shells' natural orbitals, out of 1 for each spin, with U = 2.5 eV on Fe: Fe, majority 0.99 × 5 and minority 0.21, 0.20, 0.09, 0.08 × 2."]}, "run_times": {"relaxation_and_ground_state": ["The learned potential PET-OMat, first guess at the structure, which DFT may not use (56 atoms): 21 s on 4 vCPUs (AMD EPYC).", "r²SCAN+U+rVV10 single point, 18 runs: from 8 s (56 atoms, 24 k-points, spin-polarised, light settings) to 24 s (112 atoms, 15 k-points, spin-polarised, light settings) on 16 vCPUs (AMD EPYC), summing to 4.6 min.", "r²SCAN+U+rVV10 relaxation, 4 runs (spin-polarised): from 35 s (56 atoms, 80 k-points, 2 steps) to 70 s (112 atoms, 48 k-points, 2 steps) on 16 vCPUs (AMD EPYC), summing to 3.6 min.", "r²SCAN+U+rVV10 single point with band energies, 2 runs (112 atoms, 48 k-points, spin-polarised): 84 s (bands at 7 k-points) and 3.8 min (bands at 82 k-points) on 16 vCPUs (AMD EPYC).", "Together these used 3.6 vCPU-hours."]}}